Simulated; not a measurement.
{"formula": "MgTi5Pt6", "space_group": "Immm", "property": "orbital make-up of the electronic states", "method": {"name": "r²SCAN, with Löwdin's projections of the states", "program": "our DFT code", "known_error": "In our tests on 61 crystals, our DFT code and VASP agreed within 0.05 eV on a centre and 1 point on a share nine times in ten, but another choice of orbitals often changes a share by 10 to 60% of itself, and typically moves a centre by 0.1 eV, or by 0.3 for an early metal's d and 0.7 for a metal's p."}, "notes": ["Our DFT code projects the states on free atoms' orbitals, made orthogonal by Löwdin's method, and our own script averages over energy, so counts and shares are approximate.", "A shell's centre is the mean energy of the middle 80% of its filled states, over all its element's atoms, and its marks are the means around their 10% and 90% points. Its count includes its share of the bonds, so a formally empty shell has one too.", "Energies are from the Fermi level, and states are counted down to −12 eV, or −17 for Ti 3d. A shell may have gaps between its marks, so its centre is a mean and needn't be a level. Weight in a distant band can pull a mark far out, and the centre too.", "Densities of states are of both spins, and are converged to about 5%, except beside narrow peaks and in dips. Those at the Fermi level are averaged over about 0.1 eV, so beside a steep edge they take in its tail.", "The rest of the states lies in shells that aren't named, such as most elements' outer s, or in no orbital, as between the atoms. Most metals' empty p shells aren't projected on, so their neighbours' counts and shares take in part of that weight.", "These states are calculated without spin–orbit coupling, which would split Pt 5d.", "The remaining notes are on the crystal's structure and ground state.", "r²SCAN can give a metal moments that are too large, or that the real one lacks, and can choose the wrong order."], "structure": {"cell": {"a": 4.029, "b": 7.603, "c": 12.079}, "sites": [["Mg", "2a", 0, 0, 0], ["Ti", "2d", 0.5, 0, 0.5], ["Ti", "4i", 0, 0, 0.3364], ["Ti", "4j", 0.5, 0, 0.1739], ["Pt", "4h", 0, 0.2532, 0.5], ["Pt", "8l", 0, 0.2487, 0.1677]], "relaxed_in": "r²SCAN", "starting_structure": "a calculated one from the Alexandria database"}, "values": {"filled_shells": {"Ti 3d": {"electrons_per_atom": 2.9, "centre_eV": -2.29, "lower_mark_eV": -5.5, "upper_mark_eV": -0.3}, "Pt 5d": {"electrons_per_atom": 8.9, "centre_eV": -4.19, "lower_mark_eV": -5.8, "upper_mark_eV": -2.4}}, "states_at_the_fermi_level_per_eV_per_atom": 0.64, "mean_states_per_eV_per_atom_in_ranges_from_the_fermi_level": {"−1.5 to 0 eV": 0.64, "−0.3 to 0 eV": 0.57, "0 to 0.3 eV": 0.66, "0 to 1.5 eV": 1.02}, "shares_at_the_fermi_level_percent": {"Ti 3d": 67, "Pt 5d": 20, "the rest": 12}, "states_at_the_fermi_level_per_eV_per_atom_of_its_element": {"Ti 3d": 1.04, "Pt 5d": 0.26}}, "ground_state": {"method": "r²SCAN", "program": "our DFT code", "energy_above_hull_meV_per_atom": 42, "magnetic_order": "antiferromagnetic"}, "notes_on_the_results": {"notes": ["Within 1.5 eV of the Fermi level the density of states, per eV and atom and averaged over about 0.1 eV, is highest (1.30) at +1.20 eV. Within 1.5 eV of the Fermi level it is lowest (0.46) at the lower end of that range."]}, "run_times": {"this_property": ["Our DFT code, r²SCAN single point with density of states (24 atoms, 135 k-points, 864-point k-mesh for the density of states, spin-polarised): 1.8 min on 16 vCPUs (AMD EPYC)."]}}